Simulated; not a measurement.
{"formula": "AgPtIO6", "space_group": "P-31c", "property": "relaxed structure and formation energy", "method": {"name": "r²SCAN", "program": "dft", "known_error": "On oxides and halides in our tests, it missed measured formation enthalpies by 0.07 eV per atom and volumes by 1% on average. Its competing phases and elements may have used any of our builds. Put on one zero, their energies agreed within 0.13 meV per atom in nine of ten, but about one magnetic run in fifty ended in another state."}, "notes": ["A learned potential took the relaxation's first steps, and DFT finished it. No distortion of lower symmetry was looked for, except any that an order of spins or orbitals brings, so the crystal may be unstable against one.", "The values with spin–orbit coupling rest on a further run, with no atom moved. All the others leave it out.", "The hull is built from a list of measured and predicted phases of these elements, in the same method. Most of those were relaxed by a learned potential and then loosely by DFT, which in a few left the potential's cell as it was.", "In our tests the cohesive energies of 22 transition metals missed by 0.4 eV per atom on average, and a compound carries its elements' errors in proportion.", "The formation energy is relative to fcc Ag, fcc Pt, solid I₂ and O₂ molecules.", "Our list of phases has no other structure of this formula, so none was compared.", "r²SCAN puts Cu's and Ag's filled d levels too high, so such a compound's gap is typically 0.8 to 1.5 eV too narrow, and can close."], "structure": {"cell": {"a": 5.199, "c": 10.242}, "sites": [["Ag", "2b", 0, 0, 0], ["Pt", "2c", "1/3", "2/3", 0.25], ["I", "2d", "2/3", "1/3", 0.25], ["O", "12i", 0.0125, 0.3709, 0.6461]], "relaxed_in": "r²SCAN", "before_relaxation": {"source": "a calculated one from the Alexandria database", "space_group": "P-31c", "cell": {"a": 5.275, "c": 10.355}, "sites": [["Ag", "2b", 0, 0, 0], ["Pt", "2c", "1/3", "2/3", 0.25], ["I", "2d", "2/3", "1/3", 0.25], ["O", "12i", 0.0105, 0.3702, 0.6454]]}}, "values": {"formation_energy_eV_per_atom": -0.381, "energy_above_hull_meV_per_atom": 8, "cohesive_energy_eV_per_atom": 3.36, "band_gap_eV": 1.14, "gap_is_direct": true, "least_direct_gap_eV": 1.14, "density_g_per_cm3": 7.28, "volume_Å3_per_atom": 13.32, "magnetic_order": "none", "formation_energy_with_spin_orbit_eV_per_atom": -0.381, "band_gap_with_spin_orbit_eV": 1.08, "least_direct_gap_with_spin_orbit_eV": 1.08, "dimensions_of_bonding": 3, "is_polar": false, "nearest_neighbours_Å": {"I–O": 1.93, "Pt–O": 2.01, "Ag–O": 2.42}, "neighbours": {"Ag": "6 O at 2.42 Å [AgO₆ octahedron, angles 86 to 94°]", "Pt": "6 O at 2.01 Å [PtO₆ octahedron, angles 79 to 95°]", "I": "6 O at 1.93 Å [IO₆ octahedron, angles 83 to 93°]", "O": "1 I at 1.93 Å, 1 Pt at 2.01 Å (I–O–Pt 99°) and 1 Ag at 2.42 Å"}, "shortest_distances_of_other_pairs_Å": {"Ag–Pt": 3.95}, "lowest_mixture_of_other_formulas": [{"formula": "AgIO3", "space_group": "Pbca", "share_of_atoms": 0.556, "formation_energy_eV_per_atom": -0.319, "structure_is_from": "the Materials Project"}, {"formula": "PtO2", "space_group": "Pnnm", "share_of_atoms": 0.333, "formation_energy_eV_per_atom": -0.625, "structure_is_from": "the Materials Project"}, {"formula": "O2", "space_group": "C2/m", "share_of_atoms": 0.111, "formation_energy_eV_per_atom": -0.028, "structure_is_from": "the Materials Project"}], "energy_above_that_mixture_meV_per_atom": 8}, "notes_on_the_results": {"notes": ["Through its 6 O, Ag shares corners with 6 Pt and 6 I. Through its 6 O, Pt shares edges with 3 I, and corners with 6 Ag. Through its 6 O, I shares edges with 3 Pt, and corners with 6 Ag.", "No moments survive from a start with parallel spins.", "The band gap is direct, at Γ."]}, "run_times": {"relaxation_and_ground_state": ["The learned potential PET-MAD, first guess at the structure, which DFT may not use (18 atoms): 16 s on 4 vCPUs (Intel Xeon).", "r²SCAN single point, 3 runs (18 atoms): from 11 s (32 k-points) to 21 s (196 k-points) on 4 vCPUs (Intel Xeon), summing to 53 s.", "r²SCAN relaxation (18 atoms, 75 k-points, 6 steps): 5 s on 16 vCPUs (AMD EPYC).", "r²SCAN single point with band energies, 2 runs (18 atoms, 48 k-points): 13 s (bands at 35 k-points) and 16 s (bands at 3 k-points) on 4 vCPUs.", "r²SCAN+SOC single point with band energies (18 atoms, 32 k-points, bands at 7 k-points): 12 s on 16 vCPUs (Intel Xeon).", "Together these used 11 vCPU-minutes."]}}